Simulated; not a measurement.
{"formula": "Mg2B24C", "space_group": "P-4n2", "property": "electric field gradients and quadrupole couplings", "method": {"name": "r²SCAN", "program": "dft", "known_error": "In our tests on 74 crystals, 83 quadrupole couplings of various elements lay typically 10% from the measured ones, and within 25% four times in five, though small ones can be far off."}, "notes": ["The gradients are for atoms at rest. Vzz is the tensor's principal value of largest size. A coupling is the size of eQVzz/h, for the isotope's tabulated quadrupole moment Q (Stone, IAEA, INDC(NDS)-0833, 2021). A site's number counts its element's sites in the structure's order.", "The remaining notes are on the crystal's structure and ground state.", "The gap in r²SCAN is typically 20 to 30% too narrow, by our tests."], "caution": "Some of these results are doubtful; see the notes after them.", "values": {"sites": {"Mg1": {"Vzz_1e21_V_per_m2": 2.15, "asymmetry": 0.0, "isotope": "25Mg", "quadrupole_coupling_size_MHz": 10.4, "highest_NQR_line_MHz": 3.11}, "Mg2": {"Vzz_1e21_V_per_m2": -2.62, "asymmetry": 0.71, "isotope": "25Mg", "quadrupole_coupling_size_MHz": 12.6, "highest_NQR_line_MHz": 3.49}, "B1": {"Vzz_1e21_V_per_m2": -1.03, "asymmetry": 0.6, "Vzz_axis": "towards a neighbouring B", "isotope": "11B", "quadrupole_coupling_size_MHz": 1.01, "highest_NQR_line_MHz": 0.536}, "B2": {"Vzz_1e21_V_per_m2": -0.55, "asymmetry": 0.91, "Vzz_axis": "at 52° to its shortest bond (to B)", "isotope": "11B", "quadrupole_coupling_size_MHz": 0.542, "highest_NQR_line_MHz": 0.306}, "B3": {"Vzz_1e21_V_per_m2": -1.02, "asymmetry": 0.41, "Vzz_axis": "at 17° to its shortest bond (to B)", "isotope": "11B", "quadrupole_coupling_size_MHz": 0.999, "highest_NQR_line_MHz": 0.513}, "B4": {"Vzz_1e21_V_per_m2": 0.94, "asymmetry": 0.65, "Vzz_axis": "at 66° to its shortest bond (to B)", "isotope": "11B", "quadrupole_coupling_size_MHz": 0.923, "highest_NQR_line_MHz": 0.493}, "B5": {"Vzz_1e21_V_per_m2": -0.44, "asymmetry": 0.76, "Vzz_axis": "at 14° to its shortest bond (to C)", "isotope": "11B", "quadrupole_coupling_size_MHz": 0.429, "highest_NQR_line_MHz": 0.234}, "B6": {"Vzz_1e21_V_per_m2": -1.49, "asymmetry": 0.18, "Vzz_axis": "along c (towards a neighbouring B)", "isotope": "11B", "quadrupole_coupling_size_MHz": 1.46, "highest_NQR_line_MHz": 0.734}, "C": {"Vzz_1e21_V_per_m2": -0.173, "asymmetry": 0.0}}}, "structure": {"cell": {"a": 8.947, "c": 5.077}, "sites": [["Mg", "2a", 0, 0, 0], ["Mg", "2c", 0, 0.5, 0.25], ["B", "8i", 0.0778, 0.2407, 0.9153], ["B", "8i", 0.0797, 0.3252, 0.5985], ["B", "8i", 0.0926, 0.7692, 0.0874], ["B", "8i", 0.0985, 0.6938, 0.4164], ["B", "8i", 0.116, 0.1283, 0.6245], ["B", "8i", 0.2354, 0.2514, 0.4149], ["C", "2b", 0, 0, 0.5]], "relaxed_in": "r²SCAN", "starting_structure": "a calculated one from the Materials Project"}, "ground_state": {"method": "r²SCAN", "program": "dft", "energy_above_hull_meV_per_atom": 0, "magnetic_order": "none"}, "notes_on_the_results": {"notes": ["By Löwdin's projections, B1's p orbital along the axis of Vzz holds 0.93 electrons, and the two across it 0.77 each on average; B3's p orbital along the axis of Vzz holds 0.94 electrons, and the two across it 0.78 each on average; B6's p orbital along the axis of Vzz holds 0.94 electrons, and the two across it 0.73 each on average. These counts move charge from anions to cations, so they compare only between sites with like neighbours, and to about 0.03 electron. In our tests such counts followed large changes of a gradient, but not always those of about 10%.", "Where the asymmetry is near 1, Vzz's sign and axis say little."]}, "run_times": {"this_property": ["r²SCAN single point with electric field gradients (54 atoms, 90 k-points): 6 s on 16 vCPUs (AMD EPYC).", "r²SCAN single point (54 atoms, 90 k-points): 17 s on 16 vCPUs (AMD EPYC).", "Together these used 6.1 vCPU-minutes."]}}